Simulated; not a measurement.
{"formula": "BaLa2PtO5", "space_group": "P4/mbm", "property": "core-level shift in X-ray photoemission", "of": {"line": "La 3d", "reference": "fcc lanthanum, in space group 225"}, "method": {"name": "r²SCAN without spin–orbit coupling, with a core electron taken out of one atom in a supercell of 36 atoms, and the valence electrons relaxed (ΔSCF). Our own script subtracts the reference crystal's result", "program": "VASP 6.6.1, with our DFT code and pydefect 0.10.1 for a charged supercell's images", "known_error": "We have set no line of La against a measurement, and it may miss by more than other elements' did. In our tests on 16 lines of oxides with a gap, 11 shifts were 0.4 to 1.5 eV above the measured ones, by 1.1 on average, and the others, which were Ti's and those of the narrow-gap Bi₂O₂Se, were up to 0.8 below them."}, "notes": ["The hole leaves the supercell charged. The screening part includes a correction of +0.48 eV for its periodic images, with the electrons' permittivity of 5.2 to 5.5 that our DFT code gives in r²SCAN.", "Counted from the valence band's top, as the known error's measurements of such crystals are too, a shift tells as much of that top as of the atom's charge. Counted from the Fermi level, as most spectra are, the line would lie higher by up to that top's real distance from the conduction band. The top is r²SCAN's, whose error differs between kinds of state, so a small shift between two crystals with unlike tops may be the functional's.", "A real line of La is often split, since a hole can change the filling of the f shell or couple to it, and this gives only one energy for it. The shell needn't screen the hole here as it does in the reference, which can itself shift the line by 1 eV or more. In our tests, a second code's shift was 0.7 eV lower than VASP's for La in LaN, and 1.2 for Ce in CeO₂.", "A positive shift is a higher binding energy than the reference's. The initial-state part is from the level's depth in the ground state, and the screening part is positive where the hole is screened less well than in the reference. Satellites, vibrations and surfaces are left out.", "The level's depth is from the crystal's own cell, and the screening part from two runs of the supercell with the same settings, with the hole and without. There the hole's atom is a species of its own, and the others may have softer PAW files.", "The reference was calculated at its structure as relaxed in r²SCAN.", "The remaining notes are on the crystal's structure and ground state.", "In our tests on compounds of Rh, Ir, Pd, Pt or Au with oxygen or a halogen, the gap in r²SCAN was typically 30 to 50% narrower than HSE06's, which may itself be too wide.", "With spin–orbit coupling a gap in r²SCAN is usually too narrow, so it needn't be nearer the real one than the gap without."], "structure": {"cell": {"a": 6.908, "c": 5.945}, "sites": [["Ba", "2a", 0, 0, 0], ["La", "4h", 0.1753, 0.6753, 0.5], ["Pt", "2d", 0, 0.5, 0], ["O", "2b", 0, 0, 0.5], ["O", "8k", 0.3586, 0.8586, 0.2464]], "relaxed_in": "r²SCAN", "starting_structure": "a measured one from the Crystallography Open Database"}, "values": {"binding_energy_shift_eV": 0.87, "initial_state_part_eV": -2.38, "screening_part_eV": 3.25, "counted_from": "the valence band's top", "reference_counted_from": "the Fermi level"}, "ground_state": {"method": "r²SCAN", "program": "our DFT code", "energy_above_hull_meV_per_atom": 0, "magnetic_order": "none"}, "notes_on_the_results": {"notes": ["Only the shift is given, since we have no measured line of the reference to set a scale."]}, "run_times": {"this_property": ["Our DFT code, r²SCAN DFPT permittivity and Born charges with their ground state (18 atoms, 72 k-points, further k-points of its own for the field's response): 16 s on 16 vCPUs (AMD EPYC).", "pydefect, image-charge correction: 2 s on 4 vCPUs (AMD EPYC).", "Its runs, timed or not, include those on its reference."]}}